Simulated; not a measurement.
{"formula": "GdGaO3", "space_group": "R-3c", "property": "magnetic ordering temperature, exchange couplings and magnons", "method": {"name": "r²SCAN fit to collinear orders' energies, with a classical Monte Carlo", "program": "The DFT code and UppASD 6.0.2", "known_error": "Our tests had too few crystals with such spins to give its error."}, "notes": ["The couplings are from the energies of collinear orders, with the relaxed crystal held. 12 runs were made, in cells of up to 20 atoms. The k-meshes have 48 to 108 points.", "The magnons are from linear spin-wave theory without anisotropy.", "The Curie–Weiss temperature is much rougher than an ordering temperature, and can have the wrong sign where couplings compete.", "A coupling's neighbours are the number of such pairs that an atom of its first site has, on average.", "With the same couplings, quantum spins S would have mean-field and Curie–Weiss temperatures (S + 1)/S times as large as these classical ones.", "The model leaves out the spins' dipolar energy, which matters where they order at a few kelvin.", "The remaining notes are on the crystal's structure and ground state.", "The gap in r²SCAN is typically 20 to 30% too narrow, by our tests.", "r²SCAN can choose the wrong magnetic order, or give one to a crystal that really has none."], "caution": "The crystal's structure or ground state is in some doubt; see the notes after the results.", "structure": {"cell": {"a": 5.455, "c": 12.976}, "sites": [["Gd", "6a", 0, 0, 0.25], ["Ga", "6b", 0, 0, 0], ["O", "18e", 0.4154, 0, 0.25]], "relaxed_in": "r²SCAN", "starting_structure": "a calculated one from the Alexandria database"}, "values": {"neel_temperature_K": 5.6, "mean_field_temperature_K": 7.6, "curie_weiss_temperature_K": -6.5, "model_keeps_the_order": true, "magnon_bandwidth_meV": 0.6, "fastest_magnon_speed_km_per_s": 0.21, "slowest_magnon_speed_km_per_s": 0.15, "mean_spins_with_what_they_induce_μB": {"Gd": 7.0}, "chief_couplings": [{"pair": "Gd–Gd", "distance_Å": 3.82, "neighbours": 6, "spins": "opposed", "J_meV": -0.3}, {"pair": "Gd–Gd", "distance_Å": 5.35, "neighbours": 6, "spins": "parallel", "J_meV": -0.02}, {"pair": "Gd–Gd", "distance_Å": 5.46, "neighbours": 6, "spins": "parallel", "J_meV": 0.05}, {"pair": "Gd–Gd", "distance_Å": 6.49, "neighbours": 2, "spins": "opposed", "J_meV": -0.01}, {"pair": "Gd–Gd", "distance_Å": 7.64, "neighbours": 6, "spins": "parallel", "J_meV": 0.0}]}, "ground_state": {"method": "r²SCAN", "program": "dft", "energy_above_hull_meV_per_atom": 63, "magnetic_order": "antiferromagnetic"}, "notes_on_the_results": {"notes": ["They are fitted to E = −Σ J e·e over pairs of unit vectors, so a positive J favours parallel spins. There are 5 couplings, out to 7.6 Å, which take in those of longer bonds. The fit has no separate term for one bond within that reach, at 6.66 Å, so its coupling is either missing or taken in by others. The fit misses the energies by 0.00 meV per spin, where those energies span 1.8 meV per spin.", "All of one atom's couplings add up to: Gd +1.96 meV. In such a sum each counts as positive where it favours this order. In the model, parallel spins lie 1.8 meV per spin above this order, with the structure held.", "In the model this order is stable against every small turn, so no spiral, canting or other order lies lower.", "The remaining notes are on the crystal's structure and ground state.", "Another structure of this formula, one from the Materials Project in space group Pnma, lies 38 meV per atom below the crystal."]}, "run_times": {"this_property": ["r²SCAN single point, 11 runs (spin-polarised): from 9 s (10 atoms, 108 k-points) to 35 s (20 atoms, 48 k-points) on 4 vCPUs (AMD EPYC), summing to 3.3 min.", "r²SCAN single point (20 atoms, 50 k-points, spin-polarised): 8 s on 16 vCPUs (AMD EPYC).", "UppASD, classical Heisenberg Monte Carlo temperature scan with the model's ground state and spin waves (2 spins and 26 couplings per cell, supercells of some thousands of spins): 14 s on 16 vCPUs (Intel Xeon).", "Together these used 19 vCPU-minutes."]}}